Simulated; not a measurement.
{"formula": "CrTiS4", "space_group": "C2/m", "property": "magnetic ground state among collinear orders", "method": {"name": "r²SCAN+rVV10", "program": "dft", "known_error": "On metals of V to Ni other than oxides and halides in our tests, it told rightly whether a magnet has a net moment or is an antiferromagnet in 82 of 96, made strong magnets' net moments 14% too large on average, and gave moments to 13 of 22 that have no magnetic order. Its competing phases and elements may have used any of our builds. Put on one zero, their energies agreed within 0.13 meV per atom in nine of ten, but about one magnetic run in fifty ended in another state."}, "notes": ["The moments are spins alone, and a site's is that within a sphere whose radius is about 0.4 of its atom's shortest bond.", "A label such as S1 counts that element's sites, in the structure's order.", "The polarisation is averaged over about 0.1 eV.", "Moments that are too large can reverse the polarisation's sign, as they do in iron.", "In our tests, without rVV10, r²SCAN made most magnetic metals' net moments too large, a few by over half. A weak moment can be several times too large, and even a large one may not be real.", "Without a U, r²SCAN+rVV10 can turn an insulating sulfide or selenide with moments into a metal, as r²SCAN did GaV₄S₈ in our tests, though most such metals had no gap in HSE06 either."], "caution": "Some of these results are doubtful; see the notes after them.", "values": {"magnetic_order": "ferromagnetic", "kind_of_order_is_decided_in_this_method": true, "net_moment_μB_per_formula_unit": 2.2, "magnetisation_T": 0.23, "site_moments_μB": {"Cr": 2.4, "Ti": 0.07, "S1": -0.1, "S2": -0.12}, "spin_polarisation_at_fermi_level_percent": 63, "list_of_orders": [{"order": "parallel spins", "energy_meV_per_magnetic_atom": 0}, {"order": "spins opposed in none of the Cr–Cr pairs at 3.39 Å, none at 5.72 Å and all at 6.55 Å", "energy_meV_per_magnetic_atom": 6.5}, {"order": "spins opposed in none of the Cr–Cr pairs at 3.39 Å, half at 5.72 Å and 1/4 at 6.55 Å", "energy_meV_per_magnetic_atom": 37}, {"order": "spins opposed in half of the Cr–Cr pairs at 3.39 Å, none at 5.72 Å and 1/4 at 6.55 Å", "energy_meV_per_magnetic_atom": 50}, {"order": "spins opposed in all of the Cr–Cr pairs at 3.39 Å, none at 5.72 Å and half at 6.55 Å", "energy_meV_per_magnetic_atom": 71}]}, "structure": {"cell": {"a": 12.644, "b": 3.39, "c": 5.726, "beta": 117.01}, "sites": [["Cr", "2a", 0, 0, 0], ["Ti", "2d", 0, 0.5, 0.5], ["S", "4i", 0.1257, 0, 0.4578], ["S", "4i", 0.3772, 0, 0.0357]], "relaxed_in": "r²SCAN+rVV10", "starting_structure": "a calculated one from the Open Quantum Materials Database"}, "ground_state": {"method": "r²SCAN+rVV10", "program": "dft", "energy_above_hull_meV_per_atom": 80}, "notes_on_the_results": {"notes": ["By their coarse meshes of k-points, the list's energies can be several meV off.", "This is the lowest state found from 13 collinear starts. The list's distances and energies, per Cr, are from rougher runs with fewer k-points, on the structure relaxed from parallel spins. With the two compared states relaxed and with the full k-points, the best other state lies 9.1 meV per Cr higher. The list leaves out further states, from +63 up."]}}